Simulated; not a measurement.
{"formula": "Sc2O3", "space_group": "R-3c", "property": "surface energy and band edges", "of": {"face": "(1 0 -1 1)", "termination": "O, with Sc at 0.42 Å beneath it as cut"}, "method": {"name": "r²SCAN on a slab, with HSE06 for the band edges that are marked so", "program": "dft", "known_error": "In our tests on ten faces, ionisation energies were on average 0.4 eV off in HSE06 and 0.8 in r²SCAN, and up to 1.1 and 1.7 too low (MgO), and seven faces' affinities 0.3 and 0.4 eV off on average, and up to 0.9 and 1.2; the surface energy is untested."}, "notes": ["The band edges are the crystal's own, and leave out the face's states in the gap.", "The cut breaks 22.6 Sc–O (2.06 to 2.19 Å) bonds per nm², for the two new faces together.", "The slab is bare and stoichiometric. A learned potential (PET-OMat) chose its cut and starting positions, from which r²SCAN relaxed it, with its middle held. A reconstruction may have been missed.", "The remaining notes are on the crystal's structure and ground state.", "The gap in r²SCAN is typically 20 to 30% too narrow, by our tests."], "caution": "The crystal's structure or ground state is in some doubt; see the notes after the results.", "structure": {"cell": {"a": 5.333, "c": 14.222}, "sites": [["Sc", "12c", 0, 0, 0.1441], ["O", "18e", 0.2992, 0, 0.25]], "relaxed_in": "r²SCAN", "starting_structure": "a calculated one from the Materials Project", "slab": {"atoms": 50, "thickness_A": 22.0, "surface_cell": {"a": 5.33, "b": 5.65, "gamma": 118.1}}}, "values": {"surface_energy_J_per_m2": 1.95, "ionisation_energy_eV": 6.66, "electron_affinity_eV": 1.91, "ionisation_energy_hse06_eV": 7.36, "electron_affinity_hse06_eV": 1.34, "gap_at_face_eV": 3.98, "filled_surface_states_above_valence_top_eV": 0.77, "tensile_surface_stress_averaged_over_directions_N_per_m": -0.4, "outer_atoms_move_out_from_slab_middle_A": {"O": -0.12}}, "ground_state": {"method": "r²SCAN", "program": "dft", "energy_above_hull_meV_per_atom": 37, "magnetic_order": "none"}, "notes_on_the_results": {"notes": ["The remaining notes are on the crystal's structure and ground state.", "The crystal lies 37 meV per atom above another structure of this formula, a measured one (COD 4501808) in space group Ia-3."]}, "run_times": {"this_property": ["The learned potential PET-OMat, first guess at the structure, which DFT may not use (10 atoms): 8 s on 4 vCPUs (Intel Xeon).", "The learned potential PET-OMat, screening and relaxations of candidate slabs, 3 runs (at most 128 atoms): from 40 s (1 face) to 6.3 min (13 faces) on 16 vCPUs, summing to 7.7 min.", "r²SCAN relaxation in a fixed cell (30 atoms, 12 k-points, cell with vacuum, 4 steps): 24 s on 4 vCPUs (Intel Xeon 6975P-C).", "r²SCAN single point, 3 runs: from 5 s (10 atoms, 112 k-points) to 22 s (30 atoms, 16 k-points, cell with vacuum) on 4 vCPUs, summing to 32 s.", "r²SCAN relaxation in a fixed cell, 5 runs (cell with vacuum): from 12 s (30 atoms, 16 k-points, 6 steps) to 27 s (50 atoms, 12 k-points, 7 steps) on 16 vCPUs (AMD EPYC), summing to 89 s.", "r²SCAN single point, 4 runs (16 k-points, cell with vacuum): from 9 s (30 atoms) to 18 s (50 atoms) on 16 vCPUs (AMD EPYC), summing to 53 s.", "r²SCAN single point, 5 runs: from 6 s (10 atoms, 96 k-points) to 13 s (30 atoms, 9 k-points, cell with vacuum) on 4 vCPUs (AMD EPYC), summing to 48 s.", "r²SCAN single point with band energies, 3 runs (50 atoms, 16 k-points, cell with vacuum): from 14 s (bands at 14 k-points) to 37 s (bands at 38 k-points) on 16 vCPUs (AMD EPYC), summing to 81 s.", "r²SCAN single point with band energies, 2 runs (10 atoms, bands at 1 k-point): 3 s (50 k-points) and 3 s (4×4×4 k-mesh) on 4 vCPUs (AMD EPYC).", "HSE06 single point with band energies (10 atoms, 50 k-points, bands at 2 k-points): 9 s on 16 vCPUs (AMD EPYC).", "HSE06 single point, 3 runs (30 atoms, 9 k-points, cell with vacuum): 27 to 31 s each on 16 vCPUs (AMD EPYC), summing to 86 s.", "Together these used 3.6 vCPU-hours.", "These runs were for 3 cuts of its faces together."]}}